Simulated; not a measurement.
{"property": "migration barrier, by several methods", "host": "Al2O3", "host_structure": "θ-phase", "defect": "interstitial Mg", "charge": 2, "unpaired_electrons": 0, "definition": "The highest point of the lowest path that was found on which the guest can travel without end in at least one direction, counted from the defect's lowest form (a form is a relaxed local minimum), at a fixed charge and spin. As for diffusion in equilibrium, the path needn't pass through that form, though a guest that starts there has to get out of it first. The guest may take a host atom's site while that atom stays beside it (within 3.3 Å for the lowest form, unless the path has a lower one, and about 4.7 Å on the way, or 0.3 Å more in the larger cell). It leaves out the energy to form the defect, and any trapping at others. That path is r²SCAN's, for travel along [0 1 0]. Only this charge was tried. It needn't be the stable one at a given Fermi level.", "in_every_method": "The structures are r²SCAN's, in fixed supercells on the host's r²SCAN lattice, and the other methods' values are at those. A method shares the doubts of those that it builds on. There is no zero-point, thermal or spin–orbit term, and the two functionals have no added dispersion term. The values are for supercells with no spin polarisation, and a state with opposite moments on two parts of the defect can be lower. A charged cell has a uniform background, and no correction, which would nearly cancel in a barrier.", "check_against_measurements": "The only measured barriers of interstitials in oxides were of H, Li and He in TiO₂, SnO₂ and In₂O₃. The methods agreed far better with each other than with those. The search can miss a lower form or path, which no later method would mend, and a measured barrier can include trapping or be along a harder direction.", "methods": [{"method": "r²SCAN", "program": "dft", "how": "Plane-wave PAW DFT, on the host's r²SCAN lattice, with the supercell fixed and all atoms free. Forms were relaxed from many starts and joined by climbing-image elastic bands, in r²SCAN at 420 eV, in 100 sites with one mean-value k-point. The search then went on from its low forms and hops in 240 sites with the Γ point. In all it took 169 relaxations and 119 bands in r²SCAN. r²SCAN's barrier is from single points on the deciding structures, at 520 eV with one mean-value k-point. Those runs were made earlier, and aren't among the times below.", "known_error": "It missed 5 measured barriers in oxides by 0.42 eV on average (at worst 1.16 too low).", "barrier_eV": 0.5}, {"method": "HSE06", "program": "dft", "how": "r²SCAN's value, plus the change from r²SCAN to HSE06 in self-consistent single points, in 100 sites at 520 eV with one mean-value k-point.", "known_error": "It missed 5 measured barriers in oxides by 0.44 eV on average (at worst 1.17 too low).", "barrier_eV": 0.47}, {"method": "RPA+ on r²SCAN's orbitals", "program": "dft", "how": "r²SCAN's value, plus the change from r²SCAN to exact exchange with random-phase correlation and a local short-range correction, evaluated once on r²SCAN's orbitals. That is for the whole cell of 100 sites at 500 eV, without the cores' correlation, at the one k-point (½, ½, 0).", "known_error": "It missed 5 measured barriers in oxides by 0.47 eV on average (at worst 1.16 too low). Another k-point moved its change by up to 0.24 eV in a test with a small gap, and by 0.03 or less in four others.", "barrier_eV": 0.54, "each_run_with_its_scf": ["11.4 minutes on 32 vCPUs, with 18 GiB", "11.1 minutes on 32 vCPUs, with 18 GiB"]}, {"method": "RPA+ on HSE06's orbitals", "program": "dft", "how": "HSE06's value, plus the change from HSE06 to exact exchange with random-phase correlation and a local short-range correction, evaluated once on HSE06's orbitals. That is for the whole cell of 100 sites at 500 eV, without the cores' correlation, at the one k-point (½, ½, 0).", "known_error": "It missed 5 measured barriers in oxides by 0.47 eV on average (at worst 1.16 too low). Other k-points moved its change by up to 0.05 eV in five hops in Si and Ge.", "barrier_eV": 0.54, "each_run_with_its_scf": ["15.0 minutes on 32 vCPUs, with 28 GiB", "13.0 minutes on 32 vCPUs, with 28 GiB"]}, {"method": "CCSD(T) embedded in RPA+", "program": "dft", "how": "The value in RPA+ on HSE06's orbitals, plus the change when coupled cluster with singles, doubles and perturbative triples replaces it for 64 electrons on and around 1 Mg, 1 Al and 7 O, in the same cell and at the same k-point. It keeps about 8 to 11 virtual natural orbitals for each occupied one, with an MP2 correction for more. The rest of the crystal stays in RPA+.", "known_error": "It missed 5 measured barriers in oxides by 0.46 eV on average (at worst 1.13 too low). A larger region or more virtual orbitals moved it by up to 0.03 eV in five simple closed-shell hops.", "barrier_eV": 0.52, "each_run_with_its_scf_and_rpa": ["39.7 minutes on 32 vCPUs, with 40 GiB", "38.7 minutes on 32 vCPUs, with 40 GiB"]}], "warnings_in_those_runs": {"correlation_precision": "With these settings, the correlated method runs partly below double precision."}, "structures": {"about": "r²SCAN's places in the smaller cell, in Å, of the atoms near the change, at the minimum and then at the saddle, where like atoms are paired by nearness. The saddle needn't lie beside the minimum, so the arrows needn't show a single hop, and an atom's periodic image may be nearer to the guest than the place that is shown. A star marks CCSD(T)'s region.", "unit_cell_ang": [[11.807, 0.0, 0.0], [0.0, 2.909, 0.0], [-1.365, 0.0, 5.451]], "supercell_ang": [[4.539, -7.273, 5.451], [-4.539, -7.273, -5.451], [2.729, 0.0, -10.903]], "atoms": ["Mg* 0.00 0.00 0.00 → 0.05 -0.30 0.06", "Al* 1.22 -2.12 0.24 → 1.77 -2.12 0.00", "O* 2.07 -3.57 0.53 → 2.08 -3.66 0.61", "O* 0.71 -1.94 -1.44 → 0.80 -1.94 -1.44", "O* 2.01 -0.53 0.42 → 2.04 -0.45 0.49", "O* -0.20 -1.93 1.34 → -0.21 -1.94 1.38", "O* -0.41 0.89 1.58 → -0.38 0.86 1.53", "O* -1.80 -0.53 -0.34 → -1.80 -0.55 -0.35", "O* 0.76 0.87 -1.53 → 0.75 0.83 -1.49", "O 4.16 -2.05 -0.28 → 3.85 -2.06 -0.27", "Al 2.27 0.97 -0.60 → 2.21 1.03 -0.53", "Al -2.22 0.95 0.96 → -2.16 0.94 0.92", "Al 3.88 -3.53 0.83 → 3.89 -3.60 0.89", "Al 3.88 -0.65 0.93 → 3.89 -0.58 0.98", "Al -0.43 -0.53 2.85 → -0.42 -0.56 2.81", "O 2.81 -3.45 -2.27 → 2.82 -3.47 -2.26", "Al -2.11 -2.04 0.84 → -2.08 -2.05 0.85", "Al 1.09 -5.00 0.21 → 1.05 -5.00 0.22", "Al 3.79 -2.03 -2.00 → 3.81 -2.03 -2.06", "O 3.68 -2.06 2.21 → 3.68 -2.06 2.21", "O -1.78 2.30 -0.29 → -1.79 2.32 -0.30", "Al 1.02 -0.59 -2.74 → 1.04 -0.58 -2.74", "O 2.91 -0.47 -2.20 → 2.92 -0.49 -2.24", "Al 0.99 -3.47 -2.59 → 1.00 -3.47 -2.61", "Al -2.20 -0.58 -2.07 → -2.20 -0.58 -2.07", "O -2.29 -0.62 2.18 → -2.29 -0.61 2.17", "O 2.11 2.32 0.49 → 2.13 2.38 0.54", "O 1.42 -3.49 3.13 → 1.43 -3.50 3.15", "O 1.43 -0.58 3.10 → 1.44 -0.58 3.12"]}, "run_times": ["r²SCAN single point, in the DFT code, 2 runs (101 atoms): 10 to 11 s each on 16 vCPUs (AMD EPYC).", "HSE06 single point, in the DFT code, 2 runs (101 atoms): 33 s each on 16 vCPUs (AMD EPYC).", "RPA+ single point on r²SCAN's orbitals, in the DFT code, 2 runs (101 atoms): 667 to 685 s each on 32 vCPUs (AMD EPYC).", "RPA+ single point on HSE06's orbitals, in the DFT code, 2 runs (101 atoms): 784 to 904 s each on 32 vCPUs (AMD EPYC).", "CCSD(T) within RPA+ single point on HSE06's orbitals, in the DFT code, 2 runs (101 atoms): 2,325 to 2,385 s each on 32 vCPUs (AMD EPYC)."]}